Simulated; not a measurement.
{"series": "Ions by the loss of HOCO from the acids RCOOH, in the gas", "what_changes": "the group R", "about": "These values are gathered from the members' own records, and the series may have further members that aren't given here. A pair of members is compared in the methods that have both. The methods disagree on it if two put it in opposite orders, each by more than any stated margin, and it's otherwise too close to tell if one is within that margin. Signs are counted likewise. A percentage is null where the mean size is within the margin. Agreement between methods doesn't show that they're right.", "quantities": [{"quantity": "the threshold at 0 K of dissociative attachment, with the electron on what is lost, in eV", "methods_and_checks": ["A threshold is the least energy that an electron has to bring for the parts at rest, with no barrier or resonance calculated, and a negative one means that the step gives out energy. Single points in PySCF, in a triple-zeta basis with diffuse functions (quadruple zeta for CCSD(T)), on ωB97X-D3(BJ) structures, with a shared spin–orbit shift and, unless the value is vertical, zero-point energy. A member may never have been made. Each ion has the lowest form that any start reached. Other isomers weren't searched for, and may lie lower. Thresholds of attachment aren't checked against measurements."], "members": [{"member": "e⁻ + EtCOOH → C2H5 + HOCO⁻", "ωB97M-V": 2.52, "PBE0-D3(BJ)": 2.62, "r²SCAN-D4": 2.42, "B2GP-PLYP-D3(BJ)": 2.52, "CCSD(T)": 2.51}, {"member": "e⁻ + nPrCOOH → nPr + HOCO⁻", "ωB97M-V": 2.53, "PBE0-D3(BJ)": 2.63, "r²SCAN-D4": 2.43, "B2GP-PLYP-D3(BJ)": 2.53, "CCSD(T)": 2.52}, {"member": "e⁻ + tBuCOOH → tBu + HOCO⁻", "ωB97M-V": 2.34, "PBE0-D3(BJ)": 2.36, "r²SCAN-D4": 2.19, "B2GP-PLYP-D3(BJ)": 2.36, "CCSD(T)": 2.4}, {"member": "e⁻ + CF3COOH → CF3 + HOCO⁻", "ωB97M-V": 2.41, "PBE0-D3(BJ)": 2.43, "r²SCAN-D4": 2.31, "B2GP-PLYP-D3(BJ)": 2.36, "CCSD(T)": 2.38}, {"member": "e⁻ + PhCOOH → Ph + HOCO⁻", "ωB97M-V": 3.15, "PBE0-D3(BJ)": 3.26, "r²SCAN-D4": 3.08, "B2GP-PLYP-D3(BJ)": 3.23, "CCSD(T)": 3.14}], "agreement": {"margin": 0.05, "all methods": {"on_each_member's_sign": {"agree": 5, "disagree": 0}, "on_each_pair's_order": {"agree": 8, "disagree": 0, "too_close_to_tell": 2}}, "PBE0-D3(BJ) against ωB97M-V": {"on_each_member's_sign": {"agree": 5, "disagree": 0}, "on_each_pair's_order": {"agree": 9, "disagree": 0, "too_close_to_tell": 1}, "mean_difference": 0.07, "mean_absolute_difference_as_percent_of_the_mean_size": 2.7, "mean_absolute_difference_in_changes_between_members_as_percent_of_their_mean_size": 14.9}, "r²SCAN-D4 against ωB97M-V": {"on_each_member's_sign": {"agree": 5, "disagree": 0}, "on_each_pair's_order": {"agree": 9, "disagree": 0, "too_close_to_tell": 1}, "mean_difference": -0.104, "mean_absolute_difference_as_percent_of_the_mean_size": 4.0, "mean_absolute_difference_in_changes_between_members_as_percent_of_their_mean_size": 9.2}, "B2GP-PLYP-D3(BJ) against ωB97M-V": {"on_each_member's_sign": {"agree": 5, "disagree": 0}, "on_each_pair's_order": {"agree": 8, "disagree": 0, "too_close_to_tell": 2}, "mean_difference": 0.01, "mean_absolute_difference_as_percent_of_the_mean_size": 1.2, "mean_absolute_difference_in_changes_between_members_as_percent_of_their_mean_size": 16.1}, "CCSD(T) against ωB97M-V": {"on_each_member's_sign": {"agree": 5, "disagree": 0}, "on_each_pair's_order": {"agree": 8, "disagree": 0, "too_close_to_tell": 2}, "mean_difference": 0.0, "mean_absolute_difference_as_percent_of_the_mean_size": 0.9, "mean_absolute_difference_in_changes_between_members_as_percent_of_their_mean_size": 10.3}}}, {"quantity": "the threshold at 0 K of dissociative ionisation, in eV", "methods_and_checks": ["A threshold is the least energy that an electron has to bring for the parts at rest, with no barrier or resonance calculated, and a negative one means that the step gives out energy. Single points in PySCF, in a triple-zeta basis with diffuse functions (quadruple zeta for CCSD(T)), on ωB97X-D3(BJ) structures, with a shared spin–orbit shift and, unless the value is vertical, zero-point energy. A member may never have been made. Each ion has the lowest form that any start reached. Other isomers weren't searched for, and may lie lower. The check that follows covers only the members that are marked as within it. On 16 measured thresholds of dissociative ionisation (of halomethanes, three hydrides and three carbonyls), ωB97M-V is off by a mean of 0.25 eV (2.1%), which passes the limit of 3% that was set beforehand, as do its trends."], "members": [{"member": "e⁻ + EtCOOH → C2H5⁺ + HOCO + 2 e⁻", "note": "It's within the check.", "ωB97M-V": 12.04, "PBE0-D3(BJ)": 12.07, "r²SCAN-D4": 11.98, "B2GP-PLYP-D3(BJ)": 12.01, "CCSD(T)": 12.11}, {"member": "e⁻ + nPrCOOH → nPr⁺ (rearranged) + HOCO + 2 e⁻", "note": "nPr⁺ has 1 stretched or broken C–H bond (1.97 Å) and 1 new C–H contact at a bonding distance (1.12 Å). So this value isn't comparable with an intact ion's.", "ωB97M-V": 11.14, "PBE0-D3(BJ)": 11.11, "r²SCAN-D4": 10.95, "B2GP-PLYP-D3(BJ)": 11.11, "CCSD(T)": 11.31}, {"member": "e⁻ + tBuCOOH → tBu⁺ + HOCO + 2 e⁻", "note": "It's within the check.", "ωB97M-V": 10.48, "PBE0-D3(BJ)": 10.38, "r²SCAN-D4": 10.24, "B2GP-PLYP-D3(BJ)": 10.47, "CCSD(T)": 10.71}, {"member": "e⁻ + CF3COOH → CF3⁺ + HOCO + 2 e⁻", "note": "It's within the check.", "ωB97M-V": 12.84, "PBE0-D3(BJ)": 12.79, "r²SCAN-D4": 12.7, "B2GP-PLYP-D3(BJ)": 12.82, "CCSD(T)": 12.93}, {"member": "e⁻ + PhCOOH → Ph⁺ + HOCO + 2 e⁻", "note": "It's within the check.", "ωB97M-V": 12.75, "PBE0-D3(BJ)": 12.79, "r²SCAN-D4": 12.59, "B2GP-PLYP-D3(BJ)": 12.78, "CCSD(T)": 12.88}], "agreement": {"margin": 0.05, "all methods": {"on_each_member's_sign": {"agree": 5, "disagree": 0}, "on_each_pair's_order": {"agree": 9, "disagree": 0, "too_close_to_tell": 1}}, "PBE0-D3(BJ) against ωB97M-V": {"on_each_member's_sign": {"agree": 5, "disagree": 0}, "on_each_pair's_order": {"agree": 9, "disagree": 0, "too_close_to_tell": 1}, "mean_difference": -0.022, "mean_absolute_difference_as_percent_of_the_mean_size": 0.4, "mean_absolute_difference_in_changes_between_members_as_percent_of_their_mean_size": 5.7}, "r²SCAN-D4 against ωB97M-V": {"on_each_member's_sign": {"agree": 5, "disagree": 0}, "on_each_pair's_order": {"agree": 10, "disagree": 0}, "mean_difference": -0.158, "mean_absolute_difference_as_percent_of_the_mean_size": 1.3, "mean_absolute_difference_in_changes_between_members_as_percent_of_their_mean_size": 6.5}, "B2GP-PLYP-D3(BJ) against ωB97M-V": {"on_each_member's_sign": {"agree": 5, "disagree": 0}, "on_each_pair's_order": {"agree": 9, "disagree": 0, "too_close_to_tell": 1}, "mean_difference": -0.012, "mean_absolute_difference_as_percent_of_the_mean_size": 0.2, "mean_absolute_difference_in_changes_between_members_as_percent_of_their_mean_size": 2.2}, "CCSD(T) against ωB97M-V": {"on_each_member's_sign": {"agree": 5, "disagree": 0}, "on_each_pair's_order": {"agree": 9, "disagree": 0, "too_close_to_tell": 1}, "mean_difference": 0.138, "mean_absolute_difference_as_percent_of_the_mean_size": 1.2, "mean_absolute_difference_in_changes_between_members_as_percent_of_their_mean_size": 6.3}}}, {"quantity": "the threshold at 0 K of dissociative attachment, with the electron on what remains, in eV", "methods_and_checks": ["A threshold is the least energy that an electron has to bring for the parts at rest, with no barrier or resonance calculated, and a negative one means that the step gives out energy. Single points in PySCF, in a triple-zeta basis with diffuse functions (quadruple zeta for CCSD(T)), on ωB97X-D3(BJ) structures, with a shared spin–orbit shift and, unless the value is vertical, zero-point energy. A member may never have been made. Each ion has the lowest form that any start reached. Other isomers weren't searched for, and may lie lower. Thresholds of attachment aren't checked against measurements."], "members": [{"member": "e⁻ + EtCOOH → C2H5⁻ + HOCO", "ωB97M-V": 4.29, "PBE0-D3(BJ)": 4.29, "r²SCAN-D4": 4.13, "B2GP-PLYP-D3(BJ)": 4.26, "CCSD(T)": 4.24}, {"member": "e⁻ + nPrCOOH → nPr⁻ + HOCO", "ωB97M-V": 4.12, "PBE0-D3(BJ)": 4.09, "r²SCAN-D4": 3.92, "B2GP-PLYP-D3(BJ)": 4.06, "CCSD(T)": 4.05}, {"member": "e⁻ + tBuCOOH → tBu⁻ + HOCO", "ωB97M-V": 4.0, "PBE0-D3(BJ)": 3.88, "r²SCAN-D4": 3.69, "B2GP-PLYP-D3(BJ)": 3.9, "CCSD(T)": 3.92}, {"member": "e⁻ + CF3COOH → CF3⁻ + HOCO", "ωB97M-V": 2.1, "PBE0-D3(BJ)": 2.21, "r²SCAN-D4": 2.08, "B2GP-PLYP-D3(BJ)": 2.09, "CCSD(T)": 2.13}, {"member": "e⁻ + PhCOOH → Ph⁻ + HOCO", "ωB97M-V": 3.55, "PBE0-D3(BJ)": 3.63, "r²SCAN-D4": 3.5, "B2GP-PLYP-D3(BJ)": 3.56, "CCSD(T)": 3.53}], "agreement": {"margin": 0.05, "all methods": {"on_each_member's_sign": {"agree": 5, "disagree": 0}, "on_each_pair's_order": {"agree": 10, "disagree": 0}}, "PBE0-D3(BJ) against ωB97M-V": {"on_each_member's_sign": {"agree": 5, "disagree": 0}, "on_each_pair's_order": {"agree": 10, "disagree": 0}, "mean_difference": 0.008, "mean_absolute_difference_as_percent_of_the_mean_size": 1.9, "mean_absolute_difference_in_changes_between_members_as_percent_of_their_mean_size": 11.5}, "r²SCAN-D4 against ωB97M-V": {"on_each_member's_sign": {"agree": 5, "disagree": 0}, "on_each_pair's_order": {"agree": 10, "disagree": 0}, "mean_difference": -0.148, "mean_absolute_difference_as_percent_of_the_mean_size": 4.1, "mean_absolute_difference_in_changes_between_members_as_percent_of_their_mean_size": 14.7}, "B2GP-PLYP-D3(BJ) against ωB97M-V": {"on_each_member's_sign": {"agree": 5, "disagree": 0}, "on_each_pair's_order": {"agree": 10, "disagree": 0}, "mean_difference": -0.038, "mean_absolute_difference_as_percent_of_the_mean_size": 1.2, "mean_absolute_difference_in_changes_between_members_as_percent_of_their_mean_size": 5.5}, "CCSD(T) against ωB97M-V": {"on_each_member's_sign": {"agree": 5, "disagree": 0}, "on_each_pair's_order": {"agree": 10, "disagree": 0}, "mean_difference": -0.038, "mean_absolute_difference_as_percent_of_the_mean_size": 1.4, "mean_absolute_difference_in_changes_between_members_as_percent_of_their_mean_size": 5.5}}}]}